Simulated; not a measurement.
{"formula": "Ca3Al2N4", "space_group": "C2/c", "property": "vacancy", "of": {"defect": "Al vacancy", "charge": 0}, "method": {"name": "r²SCAN supercell, relaxed in a fixed cell", "program": "dft", "known_error": "In 25 pure metals the vacancy's energy was 0.3 eV from the measured one on average and up to 1.1 eV off, and five vacancies other than O's in compounds with a gap were 0.2 to 1.1 eV too low; no alloy or metallic compound was checked, and of magnetic compounds only two oxides, whose O vacancies were 0.3 and 0.9 eV too high."}, "notes": ["It is in a supercell of 108 atoms that repeats every 10.6 Å.", "In the compound the chemical potential of Al is at most its element's, and wherever it is lower, the vacancy costs less by as much.", "Only the neutral defect was calculated, though in a crystal with a gap a charged one may cost less.", "The remaining notes are on the crystal's structure and ground state.", "The gap in r²SCAN is typically 20 to 30% too narrow, by our tests."], "caution": "Some of these results are doubtful; see the notes after them.", "structure": {"cell": {"a": 10.553, "b": 8.23, "c": 5.495, "beta": 92.14}, "sites": [["Ca", "4e", 0, 0.1014, 0.25], ["Ca", "8f", 0.1157, 0.362, 0.546], ["Al", "8f", 0.2047, 0.1187, 0.912], ["N", "8f", 0.1221, 0.319, 0.0194], ["N", "8f", 0.1632, 0.0734, 0.5817]], "relaxed_in": "r²SCAN", "starting_structure": "a measured one from the Crystallography Open Database"}, "values": {"formation_energy_with_its_atom_put_in_its_element_eV": 7.25, "the_same_with_no_atom_moved_eV": 8.57, "element_as": "fcc Al (space group Fm-3m)", "change_of_net_moment_muB": 3.0}, "ground_state": {"method": "r²SCAN", "program": "dft", "energy_above_hull_meV_per_atom": 0, "magnetic_order": "none"}, "notes_on_the_results": {"notes": ["Relaxing moves the nearest atoms: 4 N by 0.13 to 0.31 Å outwards.", "The crystal's gap in r²SCAN is 2.96 eV, and the vacancy leaves 2.0 empty states in it, about 0.8 eV above the valence band, and 1.0 empty states about 0.3 eV above the valence band.", "Many real oxides, nitrides and halides trap a hole on one or two anions beside a cation's vacancy, and a functional without exact exchange tends to spread it. So such a vacancy's empty levels may lie much deeper in the gap, and nothing here shows that it is a shallow acceptor.", "A learned potential (PET-OMat) gave DFT its first guess, and found no other low minimum by pushing the atoms around this vacancy. From the undistorted crystal, DFT reached the same energy. Four further starting structures for DFT had a new bond between two of the vacancy's anions. Those gave no clearly lower form. Also relaxed: the same site from a starting structure with bonded anions, 0.81 eV higher (its largest move is N's 0.99 Å, its shortest new contact is N–N at 1.40 Å and its highest filled level lies about 0.6 eV above the valence band); the same site from a starting structure with bonded anions, 1.08 eV higher (its largest move is N's 2.33 Å, its shortest new contact is N–N at 1.27 Å and its highest filled level lies about 0.6 eV above the valence band)."]}, "run_times": {"this_property": ["The learned potential PET-OMat, relaxations of a supercell with a vacancy (107 atoms, 1 defect position): 56 s on 16 vCPUs (AMD EPYC).", "r²SCAN relaxation in a fixed cell, 13 runs (6 k-points): from 48 s (108 atoms, 5 steps) to 2.7 min (107 atoms, spin-polarised, 9 steps) on 16 vCPUs (AMD EPYC), summing to 22 min.", "r²SCAN single point, 22 runs (107 atoms, spin-polarised): from 56 s (6 k-points) to 2.7 min (16 k-points) on 16 vCPUs (AMD EPYC), summing to 26 min.", "r²SCAN single point, 2 runs (18 atoms): 8 s (36 k-points) and 16 s (96 k-points) on 4 vCPUs (AMD EPYC).", "Together these used 13 vCPU-hours.", "Its runs, timed or not, include those on the perfect crystal, but not any shared ones behind its element's energy."]}}